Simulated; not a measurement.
{"formula": "Y5CuPb3", "space_group": "P6_3/mcm", "property": "plasma frequency and Fermi velocity", "method": {"name": "r²SCAN", "program": "The DFT code and BoltzTraP2 26.3.1", "known_error": "In our tests on 28 metals, its plasma frequencies missed the measured ones by 13% in the median and were mostly too high, most of all in the magnets Fe and FeSn, at 1.7 and 2.6 times the measured."}, "notes": ["BoltzTraP2 interpolated the bands from 616 irreducible k-points. The sums over the Fermi surface are at 300 K, without spin–orbit coupling. The plasma frequency is Drude's, unscreened. All electrons are taken to have one mean free path λ, which isn't calculated. Correlations that make electrons heavier are left out."], "structure": {"cell": {"a": 9.158, "c": 6.71}, "sites": [["Y", "4d", "1/3", "2/3", 0], ["Y", "6g", 0.2519, 0, 0.25], ["Cu", "2b", 0, 0, 0], ["Pb", "6g", 0.6102, 0, 0.25]], "relaxed_in": "r²SCAN", "starting_structure": "a calculated one from the Materials Project"}, "values": {"plasma_frequency_eV": 2.13, "rms_fermi_velocity_1e5_m_per_s": 2.77, "resistivity_times_mean_free_path_1e-16_ohm_m2": 32.3, "lowest_plasma_frequency_eV": 1.52, "highest_plasma_frequency_eV": 3.0, "resistivity_times_mean_free_path_along_best_axis_1e-16_ohm_m2": 17.4, "resistivity_times_mean_free_path_along_worst_axis_1e-16_ohm_m2": 56.5}, "ground_state": {"method": "r²SCAN", "program": "dft", "energy_above_hull_meV_per_atom": 22, "magnetic_order": "none"}, "notes_on_the_results": {"notes": ["The plasma frequency is 1.52 eV in the ab plane and 3.00 along c, with a root mean square of 2.13. On their own k-mesh, these sums have 0.61 states per eV and atom at the Fermi level.", "The resistivity times λ is 56.5 × 10⁻¹⁶ Ω m² in the ab plane and 17.4 along c, with a harmonic mean of 32.3."]}, "run_times": {"this_property": ["r²SCAN single point with band energies, 9 runs (18 atoms, 150 k-points): from 9 s (bands at 48 k-points) to 67 s (bands at 320 k-points) on 16 vCPUs (AMD EPYC), summing to 5.5 min.", "BoltzTraP2, band interpolation and Boltzmann transport, 5 runs (18 atoms, 10 bands): from 4 s (20 irreducible k-points) to 11 s (616 irreducible k-points) on 4 vCPUs (AMD EPYC), summing to 28 s.", "Together these used 90 vCPU-minutes."]}}